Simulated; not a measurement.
{"formula": "Ti2O3", "space_group": "C2/m", "property": "refractive index and optical absorption", "method": {"name": "r²SCAN+U by independent particles, moved to HSE06's gap, without excitons, local fields, phonons or spin–orbit coupling", "program": "dft", "known_error": "We have no test on magnets, and in our tests on 54 other crystals with direct gaps over 1.2 eV, it missed the refractive index measured below the gap by 3% on average."}, "notes": ["In a magnet one shift for all transitions is crude, and those within an ion's own shell, which colour many such crystals, are missing.", "HSE06 can hold up moments and open a false gap in a compound that is really a metal, as many with one d electron or a mixed valence are.", "The onsets share the error of HSE06's gap. In our tests on seven magnetic oxides of Ti or V, HSE06's gap was 0.9 to 2.2 eV wider than the measured one.", "The remaining notes are on the crystal's structure and ground state.", "r²SCAN+U can choose the wrong magnetic order, or give one to a crystal that really has none.", "A U can give moments to a compound with one d electron that really has none, as it does the metal SrVO₃, and VO₂, whose ions really pair.", "With a U, an order of the d orbitals can distort a crystal far more than it really does."], "caution": "Some of these results are doubtful; see the notes after them.", "values": {"refractive_index_at_long_wavelengths": 2.54, "electronic_permittivity": 6.45, "refractive_index_at_589_nm": 2.93, "refractive_index_at_589_nm_by_polarisation": {"at 35° from c": 2.82, "at 38° from a": 2.88, "at 4° from b": 3.1}, "birefringence_at_long_wavelengths": 0.208, "birefringence_at_589_nm": 0.278, "abbe_number": null, "onset_of_direct_absorption_at_1_per_μm_eV": 2.13, "onset_above_band_gap_eV": 0.23, "onset_of_direct_absorption_at_10_per_μm_eV": 2.37, "direct_absorption_at_589_nm_per_μm": 0.88, "efficiency_of_an_ideal_solar_cell_0.5_μm_thick_by_direct_absorption_percent": 19.1}, "measured": ["Measured on Ti2O3 (R-3c): electronic permittivity 31.2 (in the basal plane, IR reflectance oscillator fit).", "Measured on Ti2O3 (R-3c): electronic permittivity 27.7 (along c, IR reflectance oscillator fit)."], "structure": {"cell": {"a": 9.679, "b": 2.907, "c": 6.994, "beta": 92.84}, "sites": [["Ti", "2a", 0, 0, 0], ["Ti", "2c", 0, 0, 0.5], ["Ti", "4i", 0.2467, 0, 0.2656], ["O", "4i", 0.1018, 0, 0.7546], ["O", "4i", 0.3548, 0, 0.5506], ["O", "4i", 0.3587, 0, 0.9141]], "relaxed_in": "r²SCAN+U (U = 1.4 eV on Ti)", "starting_structure": "a calculated one from the Open Quantum Materials Database"}, "ground_state": {"method": "r²SCAN+U", "program": "dft", "energy_above_hull_meV_per_atom": 57, "magnetic_order": "antiferromagnetic"}, "notes_on_the_results": {"notes": ["Every transition is moved up by 0.90 eV, which makes the least direct gap 1.93 eV, as in HSE06. The band gap in HSE06 is 1.90 eV, and without phonons nothing is absorbed between the two.", "The transition across r²SCAN+U's least direct gap is forbidden or nearly so: its Kane energy 2|p|²/m is under 0.01 eV. No transition at that point up to 3.0 eV higher has a mean Kane energy of 1 eV.", "Some polarisation reaches 1 per μm at 2.00 eV, and at 2.24 eV all of them do, a spread of 0.24 eV. The first polarisation lies at 34° from b and the last at 26° from a, 69° apart.", "Up to 9 eV, the mean ε₂, smoothed by 0.1 eV, has peaks of 4.8 at 3.3 eV, 2.9 at 4.6 eV and 7.6 at 8.5 eV.", "Light of 589 nm lies above the direct gap, so the index there is the real part of a complex one, which we haven't tested and which can change fast with the wavelength. The mean index rises by 0.2005 from 656 to 486 nm, for an Abbe number of 9.7, which doesn't count, since the crystal absorbs at or near those wavelengths.", "Sunlight (AM1.5G) offers 16.9 mA/cm² above the band gap of 1.90 eV, of which a film 500 nm thick on a mirror, with no reflection at its front, absorbs 13.0. With only the radiative loss of a perfect absorber with that gap, a film's efficiency would be 19.1%.", "The remaining notes are on the crystal's structure and ground state.", "The crystal's relaxation began in space group Fdd2 with 10 atoms in the primitive cell, and didn't keep that symmetry.", "The crystal lies 57 meV per atom above another structure of this formula, one from OQMD in space group Immm.", "Another structure of this formula, one from the Materials Project in space group C2/c, lies 45 meV per atom below the crystal."]}, "run_times": {"this_property": ["HSE06 single point with band energies (20 atoms, 48 k-points, bands at 5 k-points, spin-polarised): 1.7 min on 16 vCPUs (Intel Xeon).", "r²SCAN+U single point with independent-particle optics (20 atoms, 210 k-points, 105-point k-mesh for the optics, 173 bands, k·p interpolation between the k-points, spin-polarised): 75 s on 16 vCPUs (AMD EPYC).", "r²SCAN+U single point with independent-particle optics (20 atoms, 210 k-points, 1 k-point for the optics, 65 empty bands, spin-polarised): 78 s on 16 vCPUs (AMD EPYC).", "Together these used 68 vCPU-minutes."]}}